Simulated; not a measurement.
{"formula": "PbTiO3", "space_group": "P4mm", "property": "electric field gradients and quadrupole couplings", "method": {"name": "r²SCAN", "program": "dft", "known_error": "In our tests on 74 crystals, 83 quadrupole couplings of various elements lay typically 10% from the measured ones, and within 25% four times in five, though small ones can be far off."}, "notes": ["The gradients are for atoms at rest. Vzz is the tensor's principal value of largest size. A coupling is the size of eQVzz/h, for the isotope's tabulated quadrupole moment Q (Stone, IAEA, INDC(NDS)-0833, 2021). A site's number counts its element's sites in the structure's order.", "Spin–orbit coupling is left out, which can move the gradients at and beside Pb. In our tests it moved some heavy elements' by next to nothing, and Bi's in Bi₂Se₃ by over half.", "We haven't compared a gradient at Pb with measurement, so the known error doesn't cover it.", "The remaining notes are on the crystal's structure and ground state.", "The gap in r²SCAN is typically 20 to 30% too narrow, by our tests."], "caution": "The crystal's structure or ground state is in some doubt; see the notes after the results.", "structure": {"cell": {"a": 3.842, "c": 4.486}, "sites": [["Pb", "1a", 0, 0, 0], ["Ti", "1b", 0.5, 0.5, 0.4515], ["O", "1b", 0.5, 0.5, 0.8396], ["O", "2c", 0.5, 0, 0.3486]], "relaxed_in": "r²SCAN", "starting_structure": "a measured one from the Crystallography Open Database"}, "values": {"sites": {"Pb": {"Vzz_1e21_V_per_m2": -8.74, "asymmetry": 0.0}, "Ti": {"Vzz_1e21_V_per_m2": 2.41, "asymmetry": 0.0, "Vzz_axis": "along c (towards a neighbouring O)", "isotope": "49Ti", "quadrupole_coupling_size_MHz": 14.4, "highest_NQR_line_MHz": 3.08}, "O1": {"Vzz_1e21_V_per_m2": -0.76, "asymmetry": 0.0, "isotope": "17O", "quadrupole_coupling_size_MHz": 0.471, "highest_NQR_line_MHz": 0.141}, "O2": {"Vzz_1e21_V_per_m2": 1.65, "asymmetry": 0.29, "isotope": "17O", "quadrupole_coupling_size_MHz": 1.02, "highest_NQR_line_MHz": 0.301}}}, "ground_state": {"method": "r²SCAN", "program": "dft", "energy_above_hull_meV_per_atom": 0, "magnetic_order": "none"}, "notes_on_the_results": {"notes": ["The remaining notes are on the crystal's structure and ground state.", "Its cell's c ends 8% longer than in the measured structure from which it began, which is beyond the usual error."]}, "run_times": {"this_property": ["r²SCAN single point with electric field gradients (5 atoms, 588 k-points): 10 s on 4 vCPUs (Intel Xeon)."]}}